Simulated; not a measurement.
{"formula": "CaInAl", "space_group": "Pnma", "property": "plasma frequency and Fermi velocity", "method": {"name": "r²SCAN", "program": "The DFT code and BoltzTraP2 26.3.1", "known_error": "In our tests on 28 metals, its plasma frequencies missed the measured ones by 13% in the median and were mostly too high, most of all in the magnets Fe and FeSn, at 1.7 and 2.6 times the measured."}, "notes": ["BoltzTraP2 interpolated the bands from 315 irreducible k-points. The sums over the Fermi surface are at 300 K, without spin–orbit coupling. The plasma frequency is Drude's, unscreened. All electrons are taken to have one mean free path λ, which isn't calculated. Correlations that make electrons heavier are left out."], "values": {"plasma_frequency_eV": 3.32, "rms_fermi_velocity_1e5_m_per_s": 5.82, "resistivity_times_mean_free_path_1e-16_ohm_m2": 27.7, "lowest_plasma_frequency_eV": 2.58, "highest_plasma_frequency_eV": 3.67, "resistivity_times_mean_free_path_along_best_axis_1e-16_ohm_m2": 23.6, "resistivity_times_mean_free_path_along_worst_axis_1e-16_ohm_m2": 38.2}, "structure": {"cell": {"a": 7.615, "b": 4.764, "c": 8.183}, "sites": [["Ca", "4c", 0.0001, 0.25, 0.2081], ["In", "4c", 0.1995, 0.25, 0.5884], ["Al", "4c", 0.3107, 0.25, 0.912]], "relaxed_in": "r²SCAN", "starting_structure": "a calculated one from the Alexandria database"}, "ground_state": {"method": "r²SCAN", "program": "dft", "energy_above_hull_meV_per_atom": 51, "magnetic_order": "none"}, "notes_on_the_results": {"notes": ["The plasma frequency is 3.67 eV along b, 3.60 along c and 2.58 along a, with a root mean square of 3.32. On their own k-mesh, these sums have 0.31 states per eV and atom at the Fermi level.", "The resistivity times λ is 23.6 × 10⁻¹⁶ Ω m² along b, 25.2 along c and 38.2 along a, with a harmonic mean of 27.7."]}, "run_times": {"this_property": ["r²SCAN single point with band energies, 5 runs (12 atoms, 160 k-points): from 8 s (bands at 54 k-points) to 26 s (bands at 320 k-points) on 16 vCPUs (AMD EPYC), summing to 79 s.", "BoltzTraP2, band interpolation and Boltzmann transport, 3 runs (12 atoms, 7 bands): from 6 s (140 irreducible k-points) to 11 s (315 irreducible k-points) on 4 vCPUs (Intel Xeon), summing to 24 s.", "Together these used 23 vCPU-minutes."]}}